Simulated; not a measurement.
{"formula": "Ta5W", "space_group": "C2/m", "property": "optical response and colour of a metal", "method": {"name": "r²SCAN", "program": "dft", "known_error": "In our tests on 21 metals, its reflectance near 633 nm missed the measured one by 4 percentage points in the median, but by 19 to 28 in copper, TiN and AuAl₂, and in an earlier test by 38 in VN."}, "notes": ["The spectrum is that of independent particles, without local fields or spin–orbit coupling. The free electrons' damping isn't calculated, but taken as 0.1 eV. The transitions between bands are smeared by 0.1 eV, and their lifetimes, which would smooth peaks and dips, are left out.", "A reflectance is a flat surface's at normal incidence, and the colour is that of its mirror reflection in daylight. They and ε are means over polarisations. The film is free-standing and has that mean ε, and the sunlight is AM1.5G. The sphere is far smaller than the wavelength, and a value for a range is a mean over photon energy. The dip is the lowest clear local minimum from 390 to 750 nm, and its place is only rough.", "The lowest plasmon is taken as the first energy at which ε₁ rises through zero with an ε₂ under 2, or under 5 if that zero is sharp. The strongest peak of energy loss can lie far higher. Over 8 eV ε₁ often grazes zero, so the plasmon can be many eV wide, and another zero could have counted. Its energy hasn't been tested against measurement."], "structure": {"cell": {"a": 10.4, "b": 3.258, "c": 6.586, "beta": 108.39}, "sites": [["Ta", "2a", 0, 0, 0], ["Ta", "4i", 0.3353, 0, 0.1734], ["Ta", "4i", 0.3394, 0, 0.6632], ["W", "2c", 0, 0, 0.5]], "relaxed_in": "r²SCAN", "starting_structure": "a calculated one from the Alexandria database"}, "values": {"unscreened_plasma_energy_of_free_electrons_eV": 7.13, "least_unscreened_plasma_energy_over_polarisations_eV": 5.94, "polarisation_of_plasmon_and_onset": "in the direction in which the crystal conducts best", "lowest_plasmon_eV": 23.16, "interband_onset_eV": null, "reflectance_percent": {"450 nm": 46, "550 nm": 43, "633 nm": 47, "650 nm": 49}, "permittivity_at_633_nm": {"ε1": -1.1, "ε2": 12}, "dip_in_reflectance": {"wavelength_nm": 550, "reflectance_percent": 43}, "interband_ε2": {"0.5 eV": 69, "0.75 eV": 42, "1 eV": 18, "1.25 eV": 11, "1.5 eV": 9.3, "2 eV": 11, "3 eV": 17, "5 eV": 15}, "plasmonic_quality_−ε1/ε2_at_633_nm": 0.09, "colour_CIELAB": {"L*": 72, "a*": 3, "b*": -2, "C*": 3}, "sunlight_absorbed_by_an_opaque_piece_percent": 35, "daylight_through_a_10_nm_film_percent": 33, "width_of_hyperbolic_range_eV": 0.0, "absorption_of_a_small_sphere_in_water_um2_per_um3": {"400 to 700 nm": 15, "700 to 1350 nm": 5.5}, "mean_interband_ε2_from_800_to_2500_nm": 27}, "ground_state": {"method": "r²SCAN", "program": "dft", "energy_above_hull_meV_per_atom": 11, "magnetic_order": "none"}, "notes_on_the_results": {"notes": ["The free electrons' plasma energy is 7.13 eV (7.9 along b, 7.4 at 3° from c and 5.9 nearly perpendicular to the bc plane). The plasmon is given for light polarised in the direction in which the crystal conducts best. That polarisation's ε₁ first rises through zero at 2.04 eV, but with an ε₂ of 11 that is too damped to count as a plasmon. The lowest zero that is sharp, or has little loss, is the plasmon at 23.16 eV.", "Up to 8 eV, the mean ε₂ of the transitions between bands has local peaks of 17 at 3.3 eV and 21 at 5.7 eV. For light polarised in the direction in which the crystal conducts best, the ε₂ of the transitions between bands is already over 1 at 0.3 eV, the lowest energy that is looked at, so no onset is given. A clear window, in which it stays under 1 just above the plasmon, is looked for only where the plasmon lies under 5 eV.", "Between 0.5 and 5 eV, a small sphere of it in water absorbs with its most prominent peak at 1.88 eV, where its cross-section for each volume is 18 μm² per μm³ and ε is −3.2 + 11i for the polarisation that absorbs most. By 5 eV that cross-section has risen further, to 28. The sphere's plasmon needs ε₁ near −3.5 and a small ε₂.", "From 5.50 eV to 5.57 eV, ε₁ is negative for one polarisation and positive for another, and that is the widest of several such stretches. But to count as hyperbolic it has to be larger in size than ε₂ in both, and no such range is 0.05 eV wide. Within that stretch it comes nearest at 5.53 eV, where ε is −0.51 + 20i at 52° from a and 0.38 + 18i along b."]}, "run_times": {"this_property": ["r²SCAN single point with independent-particle optics (6 atoms, 675 k-points, 62 empty bands): 9.1 min on 4 vCPUs (AMD EPYC)."]}}